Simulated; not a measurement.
{"property": "hyperfine couplings of a paramagnetic defect, as ESR and ENDOR would see them", "host": "monoclinic HfO₂", "formula": "HfO2", "defect": "Mg on a site of Hf next to Si on a site of Hf", "symbol": "Mg_Hf–Si_Hf", "charge": -1, "spin_S": "1/2", "method": "Every coupling is calculated by DFT, and not measured, in the plane-wave PAW program VASP 6.6.1 (a patched build), with the tensors as in Szász, Hornos, Marsman and Gali (Phys. Rev. B 88, 075202). Each is under its method's name: the screened hybrid HSE06; DD-PBE0, an unscreened hybrid with a share of 1/ε∞ = 0.22 of exact exchange (with ε∞ from r²SCAN in our DFT code); the meta-GGA r²SCAN; or the GGA PBEsol. With less exact exchange a trapped carrier tends to spread further. The cell has 144 sites, on r²SCAN's lattice from our DFT code, with the Γ point alone, a cutoff of 405 eV and the PAW files Hf_sv, Mg_pv, O and Si_GW. The starting structure and the spin came from an earlier search over sites, shapes and spins, in r²SCAN and HSE06 in our DFT code. HSE06 relaxed it at that spin, aiming at forces under 0.05 eV/Å. Each method was then made self-consistent at that one structure and spin, from HSE06's orbitals. The contact term includes VASP's perturbative term for the core's polarisation at O, which VASP finds with a GGA's potential in every method. It leaves out the frozen core's polarisation at Hf, Mg and Si. No quadrupole coupling is given for Hf, as the field gradient there depends too much on the PAW file or on spin–orbit coupling. The calculation is scalar-relativistic, with no spin–orbit coupling, and so has no g shift and no orbital term. It has no vibrations either. Nuclear spins, moments and abundances are from EasySpin's table, after Stone (IAEA INDC(NDS)-0658 and 0650).", "lab_check": "For nuclei other than transition-metal guests' own, the method passed its check against 73 measured couplings of 45 centres: HSE06's median error in a coupling's size was 7%, with 65 within 30%. DD-PBE0's was 7%, r²SCAN's 10% and PBEsol's 19%. HSE06's median error in 16 measured quadrupole couplings' sizes was 8%, and 58 of 71 centres had the point group of their source's model. Signs weren't checked, and many of the measured values were read from abstracts or from others' tables. Another 8 measured centres have no finished calculation.", "known_error": "In tests in HSE06 on a few centres, the largest coupling of the atom with the most spin changed by up to 7% in a cell twice as large (5 centres, in SiC, AlN, Si₃N₄ and HfO₂), by up to 3% with a higher cutoff and finer grids (9 centres), and by under 1% when relaxed further (10). In the first two of those tests, weaker couplings changed by up to 11% and 6%. All of those were at the Γ point. For five more centres in smaller cells of InGaZnO₄, In₂O₃ and ZnO, three of them at a mean-value point, the higher cutoff and finer grids changed none by over 4%. In narrower gaps the spin reaches further, and the errors are larger: for Se⁺ in Si, in PBEsol, 512 sites on a mesh changed the nearest Si's coupling by about 20%, and a weaker one by over a factor of two. Each PAW file was tested on a few small radicals or free ions, against all-electron X2C in PySCF in the same functional, with the coupling's operator by our own code. Each isotope below has VASP's error in a for the worst test with s-like spin, and for the worst with pure p or d spin, whose a comes from polarisation alone, where there was such a test. Those errors are percentages of the all-electron HSE06 value, and a positive one lies on the side away from zero. With p or d spin, much of r²SCAN's and PBEsol's difference from HSE06 in a is this error in the core's treatment, so b and the atoms' spins compare the functionals more fairly. The field gradients weren't tested in that way. Quadrupole couplings of B, Zn, Ga, Ge and In may be somewhat off. Searching 61 defects again, with three times the random moves, found a lower state at 7 of their 183 stable charges (4%).", "definitions": "Couplings are for H = S·A·I, with the state's whole spin S, and include the sign of the isotope's magnetic moment. The isotropic part a is the contact term. The axial part b is half of the dipolar principal value of largest size, so an axial tensor has a + 2b along its axis and a − b across it. At g = 2, 28.0 MHz splits a line by 1 mT. Vzz is the electric field gradient's principal value of largest size, and η is |Vxx − Vyy|/|Vzz|. In the methods other than HSE06, b and Vzz are from the principal values whose axes lie nearest to HSE06's. An atom's spin is the net spin, in electrons, of all the space that is nearer to it than to any other atom, so a vacancy's is shared among its neighbours. The parts by angular momentum are those within its PAW sphere, which misses much of a diffuse orbital and can take in some of a neighbour's. Places are in Å from the defect's middle. They and the axes are in the Cartesian frame of the primitive cell below. A small v is a vacancy.", "notes": ["In the search this charge was never the lowest, at any Fermi level in the gap, so it would be seen only out of equilibrium, as after light or irradiation."], "structure_in_HSE06": {"in_words": "One Mg lies on a 7-fold site of Hf, with 6 O at 2.06 to 2.30 Å. One Si lies 0.47 Å from a 7-fold site of Hf, with 5 O at 1.67 to 1.84 Å. Those two atoms are 4.25 Å apart.", "atoms_as_element_x_y_z_spin": ["Mg -1.44 1.54 0.30 0.00", "Si 1.44 -1.54 -0.30 0.00", "O -0.06 -2.27 -0.38 0.01", "O 1.17 -0.10 0.61 0.53", "O 2.53 -2.56 -1.26 0.00", "O 0.95 -0.61 -1.81 0.02", "O 2.20 -2.42 1.12 0.00", "O -0.14 2.95 -0.43 0.00", "O -0.51 2.05 2.12 0.00", "O -2.94 2.60 1.33 0.00", "O -1.94 -0.02 -1.09 0.00", "O -2.53 2.56 -1.37 0.00", "O -2.44 -0.13 1.54 0.00", "O 3.34 0.06 -1.20 0.00", "O 2.93 0.09 1.70 0.44"]}, "spin_on_all_atoms_by_element": {"HSE06": {"Hf": -0.02, "Mg": 0.0, "O": 1.02, "Si": 0.0}, "DD-PBE0": {"Hf": -0.02, "Mg": 0.0, "O": 1.02, "Si": 0.0}, "r²SCAN": {"Hf": -0.02, "Mg": 0.0, "O": 1.02, "Si": 0.0}, "PBEsol": {"Hf": -0.01, "Mg": 0.0, "O": 1.01, "Si": 0.0}}, "isotopes": {"²⁹Si": {"I": "1/2", "γ/2π_MHz/T": -8.465, "natural_abundance_percent": 4.6832, "tests_on_radicals": {"with s-like spin": {"all_electron_a_in_HSE06_MHz": -416, "VASP's_error_percent": {"HSE06": 1, "r²SCAN": -5, "PBEsol": 2}}, "with pure p spin": {"all_electron_a_in_HSE06_MHz": -145, "VASP's_error_percent": {"HSE06": 3, "r²SCAN": -15, "PBEsol": 8}}, "VASP's_error_in_b_in_HSE06_percent": -1}}, "²⁵Mg": {"I": "5/2", "γ/2π_MHz/T": -2.608, "Q_barn": 0.199, "natural_abundance_percent": 10.0, "tests_on_radicals": {"with s-like spin": {"all_electron_a_in_HSE06_MHz": -177, "VASP's_error_percent": {"HSE06": 0, "r²SCAN": -6, "PBEsol": 0}}, "VASP's_error_in_b_in_HSE06_percent": 1}}, "¹⁷O": {"I": "5/2", "γ/2π_MHz/T": -5.774, "Q_barn": -0.0256, "natural_abundance_percent": 0.038, "tests_on_radicals": {"with s-like spin": {"all_electron_a_in_HSE06_MHz": -275, "VASP's_error_percent": {"HSE06": 3, "r²SCAN": 15, "PBEsol": 6}}, "with pure p spin": {"all_electron_a_in_HSE06_MHz": -58.8, "VASP's_error_percent": {"HSE06": 5, "r²SCAN": 69, "PBEsol": 19}}, "VASP's_error_in_b_in_HSE06_percent": 2}}, "¹⁷⁷Hf": {"I": "7/2", "γ/2π_MHz/T": 1.728, "Q_barn": 3.37, "natural_abundance_percent": 18.6, "tests_on_radicals": {"with pure d spin": "none", "with s-like spin": {"all_electron_a_in_HSE06_MHz": 511, "VASP's_error_percent": {"HSE06": 10, "r²SCAN": 10, "PBEsol": 12}}, "VASP's_error_in_b_in_HSE06_percent": -7}}}, "about_the_shells": "No symmetry was imposed on the runs. The approximate point group has those of the crystal's operations that keep the nearby atoms within 0.07 Å (0.2 Å in a flexible network, if its bonds match), and the main spins and their couplings within 15%, in HSE06 or on a mesh if one was run. Spins and tensors are averaged over it, since the supercell and its k-point often have less symmetry than the defect. Where they split like nuclei by more than that, the group found is too low. A shell is the nuclei of one element that lie about as far from the defect's middle and whose principal values match within about 5% of the largest, by symmetry or by chance. Its values are their mean, and its place, neighbours and axis are those of one of them. Only the defect's own atoms, those with the most spin and the most strongly coupled are given, and none that lies nearly as close to the defect's image in the next cell. The values are for one frozen structure, whose spin can be gathered on fewer atoms than ESR finds. A real centre that hops or tunnels between like distortions shows their average, and one on another of the host's sites may differ.", "approximate_point_group": "C1", "shells": [{"nucleus": "²⁹Si", "count": 1, "role": "the defect's own", "place_Å": "1.44 -1.54 -0.30", "from_the_nearest_atom_with_the_most_spin_Å": 1.72, "neighbours": "5 O at 1.67 to 1.84 Å", "spin_on_each_atom": {"HSE06": -0.004, "DD-PBE0": -0.003, "r²SCAN": -0.004, "PBEsol": -0.001}, "spin_in_its_sphere_in_HSE06": {"s": -0.003, "p": -0.004, "d": 0.001}, "isotropic_a_MHz": {"HSE06": 22.0, "DD-PBE0": 21.4, "r²SCAN": 22.4, "PBEsol": 18.7}, "axial_b_MHz": {"HSE06": -0.54, "DD-PBE0": -0.55, "r²SCAN": -0.43, "PBEsol": -0.53}, "principal_values_in_HSE06_MHz": [22.9, 22.3, 20.9], "axis_of_b_in_HSE06": "-0.44 0.72 0.53"}, {"nucleus": "²⁵Mg", "count": 1, "role": "the defect's own", "place_Å": "-1.44 1.54 0.30", "from_the_nearest_atom_with_the_most_spin_Å": 3.1, "neighbours": "6 O at 2.06 to 2.30 Å", "spin_on_each_atom": {"HSE06": 0.001, "DD-PBE0": 0.001, "r²SCAN": 0.001, "PBEsol": 0.002}, "isotropic_a_MHz": {"HSE06": 0.08, "DD-PBE0": 0.08, "r²SCAN": 0.1, "PBEsol": 0.0}, "axial_b_MHz": {"HSE06": -0.12, "DD-PBE0": -0.12, "r²SCAN": -0.12, "PBEsol": -0.12}, "principal_values_in_HSE06_MHz": [0.2, 0.2, -0.16], "axis_of_b_in_HSE06": "0.84 -0.53 0.12", "quadrupole_coupling_eQVzz/h_MHz": {"HSE06": 8.84, "DD-PBE0": 8.81, "r²SCAN": 8.48, "PBEsol": 8.25}, "η_in_HSE06": 0.44}, {"nucleus": "¹⁷O", "count": 1, "role": "the one with the most spin in HSE06", "place_Å": "1.17 -0.10 0.61", "neighbours": "1 Si at 1.72 Å and 1 Hf at 2.20 Å", "spin_on_each_atom": {"HSE06": 0.534, "DD-PBE0": 0.529, "r²SCAN": 0.511, "PBEsol": 0.481}, "spin_in_its_sphere_in_HSE06": {"s": 0.012, "p": 0.456}, "isotropic_a_MHz": {"HSE06": -68.8, "DD-PBE0": -65.3, "r²SCAN": -93.6, "PBEsol": -45.7}, "core's_part_of_a_in_HSE06_MHz": 75.0, "axial_b_MHz": {"HSE06": -87.7, "DD-PBE0": -86.8, "r²SCAN": -84.0, "PBEsol": -76.4}, "principal_values_in_HSE06_MHz": [-244, 19.1, 18.6], "axis_of_b_in_HSE06": "0.86 -0.01 0.50", "quadrupole_coupling_eQVzz/h_MHz": {"HSE06": 8.28, "DD-PBE0": 8.19, "r²SCAN": 7.81, "PBEsol": 7.29}, "η_in_HSE06": 0.71}, {"nucleus": "¹⁷O", "count": 1, "place_Å": "2.93 0.09 1.70", "from_the_nearest_atom_with_the_most_spin_Å": 2.08, "neighbours": "1 O at 2.08 Å and 3 Hf at 2.09 to 2.15 Å", "spin_on_each_atom": {"HSE06": 0.439, "DD-PBE0": 0.438, "r²SCAN": 0.435, "PBEsol": 0.421}, "spin_in_its_sphere_in_HSE06": {"s": 0.013, "p": 0.379}, "isotropic_a_MHz": {"HSE06": -79.8, "DD-PBE0": -76.5, "r²SCAN": -98.3, "PBEsol": -57.2}, "core's_part_of_a_in_HSE06_MHz": 62.5, "axial_b_MHz": {"HSE06": -73.2, "DD-PBE0": -73.0, "r²SCAN": -72.3, "PBEsol": -67.5}, "principal_values_in_HSE06_MHz": [-226, -7.0, -6.35], "axis_of_b_in_HSE06": "0.76 0.26 0.59", "quadrupole_coupling_eQVzz/h_MHz": {"HSE06": -5.72, "DD-PBE0": -5.72, "r²SCAN": -5.56, "PBEsol": -5.23}, "η_in_HSE06": 0.23}, {"nucleus": "¹⁷⁷Hf", "count": 1, "place_Å": "1.16 1.03 2.50", "from_the_nearest_atom_with_the_most_spin_Å": 2.2, "neighbours": "7 O at 2.00 to 2.26 Å", "spin_on_each_atom": {"HSE06": -0.015, "DD-PBE0": -0.015, "r²SCAN": -0.013, "PBEsol": -0.01}, "spin_in_its_sphere_in_HSE06": {"s": -0.001, "p": -0.001, "d": -0.014}, "isotropic_a_MHz": {"HSE06": -21.1, "DD-PBE0": -20.3, "r²SCAN": -19.2, "PBEsol": -15.7}, "axial_b_MHz": {"HSE06": -0.66, "DD-PBE0": -0.64, "r²SCAN": -0.63, "PBEsol": -0.48}, "principal_values_in_HSE06_MHz": [-22.4, -21.0, -19.9]}, {"nucleus": "¹⁷⁷Hf", "count": 1, "place_Å": "3.37 -1.54 2.93", "from_the_nearest_atom_with_the_most_spin_Å": 3.51, "neighbours": "7 O at 2.03 to 2.33 Å", "spin_on_each_atom": {"HSE06": -0.001, "DD-PBE0": 0.0, "r²SCAN": -0.001, "PBEsol": 0.002}, "spin_in_its_sphere_in_HSE06": {"d": -0.001}, "isotropic_a_MHz": {"HSE06": -9.54, "DD-PBE0": -9.39, "r²SCAN": -11.1, "PBEsol": -9.5}, "axial_b_MHz": {"HSE06": 0.69, "DD-PBE0": 0.69, "r²SCAN": 0.65, "PBEsol": 0.69}, "principal_values_in_HSE06_MHz": [-10.5, -9.95, -8.16], "axis_of_b_in_HSE06": "0.39 0.90 -0.20"}, {"nucleus": "¹⁷O", "count": 1, "place_Å": "0.95 -0.61 -1.81", "from_the_nearest_atom_with_the_most_spin_Å": 2.47, "neighbours": "1 Si at 1.83 Å and 2 Hf at 2.10 to 2.11 Å", "spin_on_each_atom": {"HSE06": 0.017, "DD-PBE0": 0.017, "r²SCAN": 0.022, "PBEsol": 0.029}, "spin_in_its_sphere_in_HSE06": {"s": 0.001, "p": 0.015}, "isotropic_a_MHz": {"HSE06": -3.23, "DD-PBE0": -3.17, "r²SCAN": -4.53, "PBEsol": -2.99}, "core's_part_of_a_in_HSE06_MHz": 2.45, "axial_b_MHz": {"HSE06": -3.27, "DD-PBE0": -3.36, "r²SCAN": -4.15, "PBEsol": -4.81}, "principal_values_in_HSE06_MHz": [-9.78, 0.07, 0.01], "axis_of_b_in_HSE06": "-0.25 0.40 0.88", "quadrupole_coupling_eQVzz/h_MHz": {"HSE06": -2.9, "DD-PBE0": -2.88, "r²SCAN": -2.74, "PBEsol": -2.57}, "η_in_HSE06": 0.84}, {"nucleus": "¹⁷⁷Hf", "count": 1, "place_Å": "3.79 1.44 0.27", "from_the_nearest_atom_with_the_most_spin_Å": 3.06, "neighbours": "7 O at 2.06 to 2.24 Å", "spin_on_each_atom": {"HSE06": -0.004, "DD-PBE0": -0.004, "r²SCAN": -0.004, "PBEsol": -0.003}, "spin_in_its_sphere_in_HSE06": {"d": -0.004}, "isotropic_a_MHz": {"HSE06": -8.89, "DD-PBE0": -8.66, "r²SCAN": -9.41, "PBEsol": -8.15}, "axial_b_MHz": {"HSE06": -0.42, "DD-PBE0": -0.41, "r²SCAN": -0.45, "PBEsol": -0.36}, "principal_values_in_HSE06_MHz": [-9.73, -8.51, -8.42], "axis_of_b_in_HSE06": "0.38 0.77 -0.51"}], "agreement_between_methods": {"about": "Each is against HSE06. The overlap is 1 − Σ|s − s′|/Σ(|s| + |s′|) over all atoms, and is 1 where their spins are the same. The counts and the mean are over the shells above that have a principal value of 5 MHz or more in HSE06, and the mean is of the changes' sizes, in the principal value whose axis lies nearest to that of HSE06's largest. DD-PBE0 has nearly HSE06's share of exact exchange in this host, so their agreement is little test.", "DD-PBE0": {"overlap_of_the_atoms'_spins": 0.99, "shells_with_the_same_sign_of_a": "7 of 7", "same_strongest_shell": true, "mean_change_in_the_largest_principal_value_percent": 2}, "r²SCAN": {"overlap_of_the_atoms'_spins": 0.97, "shells_with_the_same_sign_of_a": "7 of 7", "same_strongest_shell": true, "mean_change_in_the_largest_principal_value_percent": 11}, "PBEsol": {"overlap_of_the_atoms'_spins": 0.93, "shells_with_the_same_sign_of_a": "7 of 7", "same_strongest_shell": true, "mean_change_in_the_largest_principal_value_percent": 16}}, "host_crystal": {"space_group": "P2_1/c", "primitive_cell_Å": ["5.1136 0.0000 -0.0068", "0.0000 5.1816 0.0000", "-0.8647 0.0000 5.2237"], "supercell_matrix": [[-1, 2, -1], [1, 2, 1], [2, -1, -1]], "nearest_image_Å": 12.4}, "run_times": ["a rough start in PBEsol or PBEsol+U, an HSE06 relaxation, and the couplings in HSE06 and then in the three other methods, in VASP (144 atoms): 7,678 s on 16 vCPUs (AMD EPYC)."]}